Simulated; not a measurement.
{"formula": "Ge2SiS6", "space_group": "Ibam", "property": "band gap", "method": {"name": "HSE06, without phonons or spin–orbit coupling, but for the values that name the coupling", "program": "dft", "known_error": "In our tests on 150 semiconductors to which it gave 1 to 4 eV, HSE06 missed the measured gap by 0.3 eV on average, and was up to about 1 eV too narrow in ionic ones."}, "notes": ["HSE06's band edges were sought on its k-mesh, at points where the ground state's bands lie at or near their edges, and where its own levels pointed to a narrower gap. So a place that symmetry doesn't fix is usually taken from those bands, and is only rough.", "Coordinates of k are in the reciprocal axes of the conventional cell."], "values": {"band_gap_eV": 2.73, "gap_type": "indirect", "valence_top_at": "zone-boundary point k = (0, 1, 0)", "conduction_bottom_at": "near k = (0.31, 0, 0)", "least_direct_gap_eV": 2.97, "least_direct_gap_at": "zone-boundary point k = (0, 1, 0)", "band_gap_with_spin_orbit_eV": 2.73}, "structure": {"cell": {"a": 5.983, "b": 12.7, "c": 11.409}, "sites": [["Ge", "8j", 0.0898, 0.1688, 0], ["Si", "4a", 0, 0, 0.25], ["S", "8j", 0.2175, 0.3344, 0], ["S", "16k", 0.2416, 0.0902, 0.1565]], "relaxed_in": "r²SCAN", "starting_structure": "a calculated one from the Alexandria database"}, "ground_state": {"method": "r²SCAN", "program": "dft", "energy_above_hull_meV_per_atom": 52, "band_gap_eV": 1.99, "magnetic_order": "none"}, "notes_on_the_results": {"notes": ["Spin–orbit coupling doesn't change the gap in r²SCAN on this structure, and so is taken not to change HSE06's.", "The remaining notes are on the crystal's structure and ground state.", "The crystal's relaxation began in space group C2/c with 18 atoms in the primitive cell, and ended within 0.03 Å of the higher symmetry of space group Ibam."]}, "run_times": {"this_property": ["HSE06 single point with band energies (18 atoms, 24 k-points, bands at 1 k-point): 91 s on 16 vCPUs (AMD EPYC).", "r²SCAN+SOC single point with band energies (18 atoms, 24 k-points, with a search for the band edges): 5.6 min on 16 vCPUs (AMD EPYC).", "Together these used 1.9 vCPU-hours.", "Of these, the runs added for a study of the band edges with spin–orbit coupling used 89 vCPU-minutes."]}}